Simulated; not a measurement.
{"formula": "BaV6S8", "space_group": "R-3", "property": "Bader charges", "method": {"name": "r²SCAN, with Bader's analysis of the density", "program": "our DFT code", "known_error": "In our tests on over 100 crystals, our DFT code's and VASP's mean charges of an element differed by 0.01 e in the median, and by about 0.3 e at most, in perchlorates, where our DFT code's match a calculation with all the electrons."}, "notes": ["Sites are numbered by element in the order of the structure's list, and are given only where an element's atoms differ by 0.05 e or more.", "A Bader charge is not an oxidation state: in a salt it's usually smaller, and in an alloy it also counts how the atoms share the space.", "Our own script averages the atoms' charges, and gives any maximum of the density on a bond between two like atoms of a non-metal or metalloid to those atoms.", "Electrons between the atoms, as in an electride, count as an atom's unless the density has a maximum there.", "The remaining notes are on the crystal's structure and ground state.", "Without a U, r²SCAN can turn an insulating sulfide or selenide with moments into a metal, as r²SCAN did GaV₄S₈ in our tests, though most such metals had no gap in HSE06 either.", "r²SCAN can give a metal moments that are too large, or that the real one lacks, and can choose the wrong order.", "r²SCAN's large moments on V made several metals' volumes over 5% too large in our tests."], "values": {"mean_charges_e": {"Ba": 1.54, "V": 1.29, "S": -1.16}, "charges_of_unlike_sites_e": {"S1": -1.06, "S2": -1.19}, "mean_basin_volumes_Å3": {"Ba": 25.7, "V": 10.5, "S": 25.0}}, "structure": {"cell": {"a": 9.323, "c": 11.518}, "sites": [["Ba", "3a", 0, 0, 0], ["V", "18f", 0.013, 0.1861, 0.3967], ["S", "6c", 0, 0, 0.2581], ["S", "18f", 0.0229, 0.3088, 0.5862]], "relaxed_in": "r²SCAN", "starting_structure": "a calculated one from the Alexandria database"}, "ground_state": {"method": "r²SCAN", "program": "our DFT code", "energy_above_hull_meV_per_atom": 115, "magnetic_order": "antiferromagnetic"}, "run_times": {"this_property": ["Our DFT code, r²SCAN single point with Bader charges (15 atoms, 324 k-points, spin-polarised): 56 s on 16 vCPUs (AMD EPYC)."]}}